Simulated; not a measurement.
{"material": "amorphous SiO₂/largely crystalline HfO₂ with an oxide layer of 50% B and 50% Mg", "family": "dipole layers between amorphous silica and largely crystalline hafnia", "design": {"dopant": "Mg", "codopant": "B", "share": 50}, "added_cations_1e14_per_cm2": {"B": 3.63, "Mg": 3.63}, "method": "Learned potentials made this structure. NEP89 quenched the two films, and PET-MAD relaxed them, and then, with every mass set to 25 u, melted the middle of the stack at 5000 K, held it at 3200 K for 4.5 ps, cooled it to 1400 K in 9 ps and then to 100 K, and relaxed it. r²SCAN at 500 eV (PAW, Γ point, dipole correction) then relaxed it for up to 12 steps, towards 0.12 eV/Å. Atoms tagged 0 stayed where the potentials put them, and those tagged 2 moved as one body. The undoped stacks' and crystalline oxides' values were calculated beforehand in the DFT code, with the same PAW files. A threshold shift is the vacuum step of a blank, which is the same stack with a layer of HfO₂, less this stack's.", "check_against_measurements": "This method missed its check: for six elements, differences between mean shifts were 0.32 V off, where 0.25 was allowed and predicting no change gives 0.44. That supports a large change's direction, and not its size. The other quantities are unchecked.", "limits": "There is no silicon channel, gate metal or fixed charge, and the layer was put at the interface by hand. The potentials have no explicit long-range electrostatics. PET-MAD's energies favour large dipoles more than r²SCAN's do, so it probably exaggerates differences between layers. The slab's free faces can set its gap. The melt's height is fixed by an assumed volume for each oxide, which the added thickness mostly repeats.", "note": "This is one small glass. Its step scatters from glass to glass by 0.6 to 1.2 V, depending on the layer, so only the mean of many is a prediction. A state's shares are as the DFT code divides it among the atoms, and another division would give other shares.", "zero_of_the_shifts": "The blank only adds HfO₂ to HfO₂, which should shift nothing, yet its vacuum step lies 0.26 ± 0.05 V from that of the stack with no layer, for an unknown cause. So the zero of these shifts is unsure by about that much, and those from the blank were mostly more negative than the measured ones. This layer's mean shift is negative from the blank and positive from the stack with no layer, so the calculation doesn't show which way it moves a threshold.", "threshold_shift_of_all_cells_V": {"mean": -0.23, "standard_error": 0.079, "cells": 127, "mean_from_the_stack_with_no_layer": 0.039}, "r2SCAN": {"vacuum_step_hafnia_less_silica_eV": -0.678, "slab_gap_eV": 3.911, "highest_filled_state_shares": {"Si": 0.0, "O": 0.94, "Hf": 0.05, "B": 0.0, "Mg": 0.01}, "lowest_empty_state_shares": {"Si": 0.08, "O": 0.56, "Hf": 0.24, "B": 0.03, "Mg": 0.1}, "threshold_shift_V": -1.254, "largest_force_left_eV_per_angstrom": 0.381, "dopants": {"B": {"effective_coordination_number": 2.93, "oxygen_bond_angstrom": 1.377, "share_of_its_oxygens_on_Si": 0.17, "share_of_its_oxygens_on_Hf": 0.75}, "Mg": {"effective_coordination_number": 3.45, "oxygen_bond_angstrom": 1.967, "share_of_its_oxygens_on_Si": 0.6, "share_of_its_oxygens_on_Hf": 0.3}}, "Si_O_Si_bridges": 43, "oxygens_on_one_Si": 10, "O_O_bonds": 0}, "structure_from_the_learned_potentials": {"cell_angstrom": [10.5, 10.5, 28.0], "elements": "Si O O O O Si Si O O O Si O Si O O Si Si O Si Si O O O O O O O Si O O Si O O O O O O O Si O Si Si O O Si O Si O O O O Si O O O O Si O O O Si O O Si O O Si O O Si Si Si O Hf Hf O O O O O O O O Hf O Hf O O O O O Hf O Hf O Hf O O O O O Hf Hf O O Hf Hf O O O O O Hf Hf O O O O Hf Hf O O O O Hf Hf O O O O Hf Hf O O Hf Hf O Hf Hf O O O Hf O O B O Mg B O O O O Mg B O O O Mg O Mg B", "tags": "000001011011011100101010101100101100001101100101011011011110000110100100221222121111112221212121122121112212111222111122122112111222222112212211111111111111111111", "positions_angstrom": [[2.89, 8.423, 5.601], [7.888, 6.806, 5.949], [8.286, 2.009, 6.928], [9.665, 8.575, 5.453], [4.387, 8.602, 5.026], [7.976, 3.419, 13.171], [6.776, 9.222, 8.483], [4.135, 3.139, 9.816], [0.819, 5.134, 13.811], [8.072, 8.752, 7.619], [8.522, 0.7, 14.249], [0.262, 5.926, 10.092], [1.938, 3.24, 6.668], [7.26, 0.17, 9.027], [9.131, 6.455, 13.148], [9.385, 5.208, 9.621], [1.843, 8.073, 8.142], [3.144, 2.26, 6.188], [8.605, 7.006, 11.693], [1.388, 6.0, 6.143], [6.316, 2.097, 10.391], [4.971, 0.527, 5.436], [10.068, 0.642, 13.761], [1.742, 9.541, 5.244], [9.369, 3.889, 12.321], [8.966, 5.626, 8.137], [8.26, 5.845, 10.625], [9.766, 4.93, 13.549], [0.643, 9.047, 7.601], [0.4, 2.81, 6.364], [10.177, 2.148, 9.833], [2.182, 4.626, 5.905], [4.683, 8.283, 11.708], [6.653, 4.042, 12.611], [7.006, 9.18, 5.191], [5.868, 2.868, 5.88], [1.496, 6.551, 7.674], [10.315, 5.756, 5.845], [0.964, 0.508, 14.498], [6.384, 8.283, 9.714], [8.16, 8.385, 6.024], [7.426, 0.834, 10.485], [7.795, 1.802, 13.276], [10.125, 0.452, 5.973], [8.85, 5.644, 6.514], [1.226, 2.411, 10.404], [0.329, 9.528, 6.063], [1.809, 8.064, 9.76], [4.987, 1.571, 7.94], [9.535, 3.608, 9.546], [3.341, 7.462, 14.442], [9.874, 1.693, 6.945], [8.976, 1.34, 10.669], [6.736, 10.234, 11.477], [2.157, 7.042, 5.166], [7.25, 7.796, 12.164], [6.133, 8.706, 11.284], [2.516, 4.732, 10.826], [9.732, 8.029, 11.078], [5.635, 9.435, 7.356], [4.702, 1.822, 6.347], [6.578, 3.609, 8.242], [3.113, 8.473, 7.218], [0.7, 7.339, 10.781], [3.848, 0.508, 13.668], [1.97, 3.516, 8.253], [2.416, 3.484, 9.834], [10.328, 1.296, 8.43], [8.047, 4.34, 6.05], [5.505, 2.627, 9.042], [7.188, 3.207, 6.772], [5.518, 9.542, 5.742], [3.498, 2.116, 21.147], [10.497, 0.646, 22.54], [3.576, 9.434, 14.897], [6.993, 2.116, 21.151], [5.243, 4.603, 22.916], [5.248, 7.045, 22.967], [5.317, 3.395, 19.328], [5.249, 9.853, 22.913], [8.44, 8.627, 19.096], [8.654, 4.189, 14.533], [8.533, 5.903, 18.329], [3.508, 9.851, 18.87], [0.55, 7.287, 15.958], [10.3, 4.856, 18.866], [10.494, 4.644, 20.959], [10.492, 7.367, 21.154], [0.003, 9.895, 20.955], [7.375, 1.286, 18.278], [1.75, 9.85, 22.91], [7.145, 7.894, 14.468], [3.495, 4.645, 20.961], [3.705, 4.718, 18.792], [10.496, 2.119, 21.153], [6.922, 4.86, 18.85], [2.064, 8.493, 19.248], [3.496, 7.365, 21.157], [8.744, 4.604, 22.915], [8.738, 3.523, 19.295], [7.0, 7.363, 21.148], [1.658, 2.404, 17.664], [9.286, 7.693, 17.459], [5.294, 5.888, 18.672], [1.75, 1.792, 22.963], [3.498, 0.646, 22.538], [5.482, 2.119, 17.656], [8.742, 7.048, 22.974], [5.606, 6.64, 14.3], [10.467, 3.676, 17.234], [6.881, 9.508, 16.891], [3.502, 9.89, 20.956], [6.996, 5.897, 22.544], [8.744, 3.234, 21.442], [6.919, 3.601, 17.22], [5.596, 9.168, 15.005], [3.835, 5.624, 13.05], [7.962, 9.712, 14.134], [6.995, 0.648, 22.542], [8.745, 8.483, 21.439], [8.514, 1.36, 15.721], [1.743, 4.6, 22.915], [8.75, 9.856, 22.907], [8.168, 7.224, 15.91], [8.693, 2.46, 17.344], [1.745, 8.481, 21.439], [1.692, 3.734, 19.234], [3.185, 9.167, 16.858], [2.798, 5.884, 17.523], [5.244, 1.797, 22.969], [5.245, 3.236, 21.442], [5.249, 8.482, 21.44], [1.74, 7.042, 22.969], [6.996, 9.893, 20.958], [10.491, 5.896, 22.545], [6.855, 9.887, 18.879], [2.319, 0.922, 18.637], [1.746, 3.234, 21.439], [3.493, 5.895, 22.546], [10.235, 1.213, 18.045], [8.744, 1.796, 22.969], [6.997, 4.641, 20.96], [1.865, 7.558, 17.4], [5.073, 0.675, 18.9], [0.946, 0.847, 16.137], [5.993, 10.042, 16.04], [3.561, 2.733, 12.754], [2.35, 4.326, 12.813], [3.15, 1.635, 13.439], [5.299, 0.71, 16.138], [10.394, 9.434, 17.21], [1.858, 1.759, 13.959], [1.546, 7.258, 12.124], [5.167, 3.214, 11.869], [0.12, 0.226, 17.191], [1.602, 9.539, 14.32], [5.241, 8.714, 19.327], [0.322, 6.726, 18.465], [1.256, 7.218, 14.129], [3.59, 3.117, 17.365], [3.388, 6.833, 11.56], [4.31, 6.525, 13.964]]}, "structure_after_r2SCAN": {"cell_angstrom": [10.5, 10.5, 28.0], "elements": "Si O O O O Si Si O O O Si O Si O O Si Si O Si Si O O O O O O O Si O O Si O O O O O O O Si O Si Si O O Si O Si O O O O Si O O O O Si O O O Si O O Si O O Si O O Si Si Si O Hf Hf O O O O O O O O Hf O Hf O O O O O Hf O Hf O Hf O O O O O Hf Hf O O Hf Hf O O O O O Hf Hf O O O O Hf Hf O O O O Hf Hf O O O O Hf Hf O O Hf Hf O Hf Hf O O O Hf O O B O Mg B O O O O Mg B O O O Mg O Mg B", "tags": "000001011011011100101010101100101100001101100101011011011110000110100100221222121111112221212121122121112212111222111122122112111222222112212211111111111111111111", "positions_angstrom": [[2.89, 8.423, 5.601], [7.888, 6.806, 5.949], [8.286, 2.009, 6.928], [9.665, 8.575, 5.453], [4.387, 8.602, 5.026], [8.188, 3.187, 13.298], [6.776, 9.222, 8.483], [4.131, 3.092, 9.801], [0.904, 5.102, 13.791], [8.072, 8.752, 7.619], [8.62, 0.404, 14.48], [0.353, 5.912, 10.046], [1.938, 3.24, 6.668], [7.293, 0.159, 9.016], [9.095, 6.334, 13.221], [9.471, 5.191, 9.594], [1.843, 8.073, 8.142], [3.144, 2.26, 6.188], [8.695, 6.929, 11.725], [1.388, 6.0, 6.143], [6.376, 2.083, 10.36], [4.971, 0.527, 5.436], [10.174, 0.07, 14.124], [1.742, 9.541, 5.244], [9.499, 3.77, 12.392], [8.966, 5.626, 8.137], [8.367, 5.774, 10.654], [9.853, 4.838, 13.611], [0.643, 9.047, 7.601], [0.4, 2.81, 6.364], [10.229, 2.117, 9.836], [2.182, 4.626, 5.905], [4.857, 8.458, 11.866], [6.816, 3.714, 12.776], [7.006, 9.18, 5.191], [5.868, 2.868, 5.88], [1.496, 6.551, 7.674], [10.315, 5.756, 5.845], [1.114, 0.136, 14.779], [6.396, 8.307, 9.743], [8.16, 8.385, 6.024], [7.48, 0.865, 10.453], [8.163, 1.578, 13.451], [10.125, 0.452, 5.973], [8.85, 5.644, 6.514], [1.288, 2.248, 10.367], [0.329, 9.528, 6.063], [1.831, 8.093, 9.755], [4.987, 1.571, 7.94], [9.65, 3.602, 9.536], [3.696, 7.32, 14.261], [9.874, 1.693, 6.945], [9.025, 1.352, 10.671], [6.929, 10.25, 11.504], [2.157, 7.042, 5.166], [7.365, 7.758, 12.143], [6.298, 8.758, 11.328], [2.46, 4.524, 10.913], [9.857, 7.937, 11.186], [5.635, 9.435, 7.356], [4.702, 1.822, 6.347], [6.578, 3.609, 8.242], [3.113, 8.473, 7.218], [0.815, 7.281, 10.786], [4.032, 0.544, 14.385], [1.97, 3.516, 8.253], [2.441, 3.368, 9.828], [10.328, 1.296, 8.43], [8.047, 4.34, 6.05], [5.522, 2.61, 9.072], [7.188, 3.207, 6.772], [5.518, 9.542, 5.742], [3.34, 1.775, 21.476], [10.34, 0.305, 22.87], [3.864, 9.239, 15.307], [6.836, 1.775, 21.481], [5.085, 4.262, 23.246], [5.091, 6.704, 23.297], [5.182, 2.993, 19.633], [5.092, 9.512, 23.243], [8.295, 8.351, 19.607], [8.825, 4.045, 14.627], [8.283, 5.633, 18.721], [3.343, 9.454, 19.194], [1.018, 7.018, 15.872], [10.14, 4.564, 19.16], [10.337, 4.303, 21.289], [10.334, 7.026, 21.484], [-0.155, 9.554, 21.285], [7.235, 0.925, 18.578], [1.592, 9.509, 23.24], [7.391, 7.523, 14.531], [3.337, 4.304, 21.291], [3.532, 4.34, 19.114], [10.338, 1.778, 21.483], [6.754, 4.454, 19.168], [1.897, 8.161, 19.569], [3.338, 7.024, 21.487], [8.586, 4.262, 23.245], [8.606, 3.195, 19.585], [6.842, 7.022, 21.478], [1.51, 2.028, 18.005], [8.877, 7.481, 17.901], [5.133, 5.476, 18.937], [1.592, 1.451, 23.293], [3.341, 0.305, 22.868], [5.335, 1.725, 17.985], [8.584, 6.707, 23.304], [5.892, 6.254, 14.233], [10.304, 3.324, 17.574], [7.185, 8.957, 17.377], [3.344, 9.549, 21.286], [6.838, 5.556, 22.873], [8.586, 2.892, 21.772], [6.781, 3.196, 17.512], [5.809, 8.5, 15.509], [4.078, 5.407, 12.939], [7.88, 9.492, 14.319], [6.837, 0.307, 22.872], [8.588, 8.142, 21.769], [8.503, 1.067, 15.952], [1.586, 4.259, 23.245], [8.592, 9.515, 23.237], [8.323, 6.93, 16.055], [8.58, 2.079, 17.647], [1.587, 8.14, 21.769], [1.518, 3.351, 19.563], [3.174, 8.792, 17.146], [2.519, 5.519, 17.996], [5.086, 1.456, 23.299], [5.087, 2.895, 21.771], [5.091, 8.14, 21.77], [1.582, 6.701, 23.299], [6.838, 9.552, 21.288], [10.333, 5.555, 22.875], [6.672, 9.601, 19.29], [2.184, 0.554, 18.956], [1.589, 2.893, 21.769], [3.335, 5.554, 22.876], [10.113, 0.764, 18.22], [8.586, 1.455, 23.298], [6.839, 4.3, 21.29], [1.673, 7.247, 17.61], [4.915, 0.35, 19.288], [0.985, 0.362, 16.431], [6.222, 9.366, 16.514], [3.583, 2.652, 13.2], [2.323, 4.208, 12.819], [3.229, 1.55, 13.926], [5.412, -0.032, 16.642], [10.347, 8.951, 17.47], [1.86, 1.49, 14.264], [1.691, 7.191, 12.114], [5.032, 3.64, 12.363], [0.078, -0.237, 17.416], [1.967, 9.3, 14.471], [5.103, 8.369, 19.628], [0.024, 6.425, 18.5], [1.579, 7.172, 14.12], [3.446, 2.715, 17.664], [3.583, 7.068, 11.865], [4.599, 6.3, 13.906]]}, "run_times": ["melt and quench of 2 cells with the learned potential PET-MAD, 64 runs (162 atoms): 2,674 to 4,575 s each on 4 vCPUs (AMD EPYC, Intel Xeon).", "r²SCAN relaxation, 128 runs (162 atoms): 99 to 1,332 s each on 16 vCPUs (AMD EPYC, Intel Xeon).", "HSE06 single point, 4 runs (162 atoms): 365 to 832 s each on 16 vCPUs (AMD EPYC, Intel Xeon)."]}